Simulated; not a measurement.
{"formula": "Tl2InCrBr6", "space_group": "P2_1/c", "property": "electric field gradients and quadrupole couplings", "method": {"name": "r²SCAN+U+rVV10 (U = 1 eV on Cr)", "program": "dft", "known_error": "In our tests on 74 crystals, none a known magnet or with a U, 83 quadrupole couplings lay typically 10% from the measured ones, but small ones can be far off, and in four salts with nearly degenerate d orbitals Fe's Mössbauer splittings were mostly 1.6 to 3 times too large."}, "notes": ["The gradients are for atoms at rest. Vzz is the tensor's principal value of largest size. A coupling is the size of eQVzz/h, for the isotope's tabulated quadrupole moment Q (Stone, IAEA, INDC(NDS)-0833, 2021). A site's number counts its element's sites in the structure's order.", "Spin–orbit coupling is left out, which can move the gradients at and beside Tl and In. In our tests it moved some heavy elements' by next to nothing, and Bi's in Bi₂Se₃ by over half.", "We haven't compared a gradient at Tl with measurement, so the known error doesn't cover it.", "The remaining notes are on the crystal's structure and ground state.", "In our tests on five chlorides and bromides, the gap in r²SCAN with a U was up to 1.5 eV too narrow.", "r²SCAN+U+rVV10 can choose the wrong magnetic order, or give one to a crystal that really has none."], "structure": {"cell": {"a": 7.125, "b": 8.075, "c": 12.756, "beta": 122.26}, "sites": [["Tl", "4e", 0.2112, 0.089, 0.7534], ["In", "2a", 0, 0, 0], ["Cr", "2d", 0.5, 0, 0.5], ["Br", "4e", 0.1613, 0.1598, 0.4611], ["Br", "4e", 0.2955, 0.7247, 0.4558], ["Br", "4e", 0.3685, 0.0213, 0.2721]], "relaxed_in": "r²SCAN+U+rVV10 (U = 1 eV on Cr)", "starting_structure": "a calculated one from the Alexandria database"}, "values": {"sites": {"Tl": {"Vzz_1e21_V_per_m2": -4.26, "asymmetry": 0.31}, "In": {"Vzz_1e21_V_per_m2": 2.26, "asymmetry": 0.4, "isotope": "115In", "quadrupole_coupling_size_MHz": 42.1, "highest_NQR_line_MHz": 6.93}, "Cr": {"Vzz_1e21_V_per_m2": 0.43, "asymmetry": 0.22, "isotope": "53Cr", "quadrupole_coupling_size_MHz": 1.57, "highest_NQR_line_MHz": 0.79}, "Br1": {"Vzz_1e21_V_per_m2": 23.3, "asymmetry": 0.11, "Vzz_axis": "towards a neighbouring Cr", "isotope": "79Br", "quadrupole_coupling_size_MHz": 174, "highest_NQR_line_MHz": 87.1}, "Br2": {"Vzz_1e21_V_per_m2": 26.2, "asymmetry": 0.11, "Vzz_axis": "towards a neighbouring Cr", "isotope": "79Br", "quadrupole_coupling_size_MHz": 196, "highest_NQR_line_MHz": 98.0}, "Br3": {"Vzz_1e21_V_per_m2": 24.1, "asymmetry": 0.29, "Vzz_axis": "towards a neighbouring Cr", "isotope": "79Br", "quadrupole_coupling_size_MHz": 180, "highest_NQR_line_MHz": 91.4}}}, "ground_state": {"method": "r²SCAN+U+rVV10", "program": "dft", "energy_above_hull_meV_per_atom": 49, "magnetic_order": "antiferromagnetic"}, "notes_on_the_results": {"notes": ["By Löwdin's projections, Br1's p orbital along the axis of Vzz holds 1.67 electrons, and the two across it 1.84 each on average; Br2's p orbital along the axis of Vzz holds 1.65 electrons, and the two across it 1.86 each on average; Br3's p orbital along the axis of Vzz holds 1.66 electrons, and the two across it 1.85 each on average. These counts move charge from anions to cations, so they compare only between sites with like neighbours, and to about 0.03 electron. In our tests such counts followed large changes of a gradient, but not always those of about 10%.", "The gradients are those of the magnetic state, whose order, uneven filling of the orbitals or slight distortion can give a site a gradient or an asymmetry that the structure's symmetry forbids. Where it makes a site's atoms differ, the largest is given. Vzz runs from +0.39 to +0.43 at Cr. An NQR line leaves out the hyperfine field of that order, which would split it."]}, "run_times": {"this_property": ["r²SCAN+U+rVV10 single point with electric field gradients (40 atoms, 36 k-points, spin-polarised): 2.2 min on 16 vCPUs (Intel Xeon).", "r²SCAN+U+rVV10 single point (40 atoms, 36 k-points, spin-polarised): 2.5 min on 16 vCPUs (Intel Xeon).", "Together these used 75 vCPU-minutes."]}}